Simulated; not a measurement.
{"formula": "PtCrTaO6", "space_group": "P4_2nm", "property": "orbital make-up of the electronic states", "method": {"name": "r²SCAN+U (U = 1 eV on Cr), with Löwdin's projections of the states", "program": "our DFT code", "known_error": "In our tests on eleven compounds of Cr to Ni, VASP's U, which acts on other orbitals than our DFT code's, gave the d states 1 to 9 points more of the valence edge, in one made the lowest empty state another band's, and moved the d states' centre up by up to 0.4 eV and the anion's p down by up to 0.6 in the five where those were compared, while another choice of orbitals often changes a share by 10 to 60% of itself."}, "notes": ["Our DFT code projects the states on free atoms' orbitals, made orthogonal by Löwdin's method, and our own script averages over energy, so counts and shares are approximate.", "A shell's centre is the mean energy of the middle 80% of its filled states, over all its element's atoms, and its marks are the means around their 10% and 90% points. Its count includes its share of the bonds, so a formally empty shell has one too.", "What a shell has below the lowest energy that is counted, as in the 2s bands of N, O and F, is left out, so its count can be short.", "Energies are from the valence-band top, and states are counted down to −12 eV. A shell may have gaps between its marks, so its centre is a mean and needn't be a level. Weight in a distant band can pull a mark far out, and the centre too.", "The U lowers the filled states of the shell that it acts on and raises the empty ones, so these figures depend on its size.", "The shares of the highest filled and the lowest empty state are means over any states that are degenerate with them. Those within 0.3 eV can differ, since a flatter band nearby can outweigh that state.", "The rest of the states lies in shells that aren't named, such as most elements' outer s, or in no orbital, as between the atoms. Most metals' empty p shells aren't projected on, so their neighbours' counts and shares take in part of that weight.", "These states are calculated without spin–orbit coupling, which would split Pt 5d and Ta 5d.", "The remaining notes are on the crystal's structure and ground state.", "In our tests on oxides, the gap in r²SCAN with a U missed measured ones by 0.5 eV on average, and was about as often too wide as too narrow.", "r²SCAN+U can choose the wrong magnetic order, or give one to a crystal that really has none."], "structure": {"cell": {"a": 4.621, "c": 9.185}, "sites": [["Pt", "2a", 0, 0, 0], ["Cr", "2a", 0, 0, 0.3341], ["Ta", "2a", 0, 0, 0.6657], ["O", "4c", 0.1934, 0.1934, 0.1695], ["O", "4c", 0.1951, 0.1951, 0.5031], ["O", "4c", 0.1972, 0.1972, 0.8292]], "relaxed_in": "r²SCAN+U (U = 1 eV on Cr)", "starting_structure": "a calculated one from the Alexandria database"}, "values": {"filled_shells": {"Pt 5d": {"electrons_per_atom": 7.6, "centre_eV": -4.03, "lower_mark_eV": -7.1, "upper_mark_eV": -0.8}, "Cr 3d": {"electrons_per_atom": 4.0, "centre_eV": -2.53, "lower_mark_eV": -6.0, "upper_mark_eV": -0.5}, "Ta 5d": {"electrons_per_atom": 2.3, "centre_eV": -5.02, "lower_mark_eV": -7.2, "upper_mark_eV": -1.9}, "O 2p": {"electrons_per_atom": 4.9, "centre_eV": -3.98, "lower_mark_eV": -6.8, "upper_mark_eV": -1.3}}, "shares_within_0.3_eV_of_the_valence_band_top_percent": {"O 2p": 50, "Cr 3d": 29, "Pt 5d": 17, "Ta 5d": 2, "the rest": 3}, "shares_within_0.3_eV_of_the_conduction_band_bottom_percent": {"Pt 5d": 34, "Ta 5d": 30, "O 2p": 18, "Cr 3d": 10, "the rest": 8}, "shares_of_the_highest_filled_state_percent": {"O 2p": 51, "Cr 3d": 29, "Pt 5d": 17, "Ta 5d": 1, "the rest": 3}, "shares_of_the_lowest_empty_state_percent": {"Pt 5d": 35, "Ta 5d": 33, "O 2p": 14, "Cr 3d": 9, "the rest": 8}}, "ground_state": {"method": "r²SCAN+U", "program": "our DFT code", "energy_above_hull_meV_per_atom": 13, "magnetic_order": "antiferromagnetic"}, "run_times": {"this_property": ["Our DFT code, r²SCAN+U single point with density of states (36 atoms, 54 k-points, 432-point k-mesh for the density of states, spin-polarised): 12 min on 16 vCPUs (AMD EPYC)."]}}